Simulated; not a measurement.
{"property": "migration barrier, by several methods", "host": "HfO2", "host_structure": "monoclinic", "defect": "interstitial H", "charge": 1, "unpaired_electrons": 0, "definition": "The highest point of the lowest path that was found on which the guest can travel without end in at least one direction, counted from the defect's lowest form (a form is a relaxed local minimum), at a fixed charge and spin. As for diffusion in equilibrium, the path needn't pass through that form, though a guest that starts there has to get out of it first. The guest may take a host atom's site while that atom stays beside it (within 3.3 Å for the lowest form, unless the path has a lower one, and about 4.7 Å on the way, or 0.3 Å more in the larger cell). It leaves out the energy to form the defect, and any trapping at others. That path is r²SCAN's, for travel within the (1 0 0) plane. A rough first look in r²SCAN tried the charges +1 and −1. This one was taken as the lowest of those over part of the gap. It needn't be the stable one at a given Fermi level.", "in_every_method": "The structures are r²SCAN's, in fixed supercells on the host's r²SCAN lattice, and the other methods' values are at those. A method shares the doubts of those that it builds on. There is no zero-point, thermal or spin–orbit term, and the two functionals have no added dispersion term. The values are for supercells with no spin polarisation, and a state with opposite moments on two parts of the defect can be lower. A charged cell has a uniform background, and no correction, which would nearly cancel in a barrier.", "check_against_measurements": "The only measured barriers of interstitials in oxides were of H, Li and He in TiO₂, SnO₂ and In₂O₃. The methods agreed far better with each other than with those. The search can miss a lower form or path, which no later method would mend, and a measured barrier can include trapping or be along a harder direction.", "methods": [{"method": "r²SCAN", "program": "dft", "how": "Plane-wave PAW DFT, on the host's r²SCAN lattice, with the supercell fixed and all atoms free. Forms were relaxed from many starts and joined by climbing-image elastic bands, in r²SCAN at 420 eV, in 96 sites with one mean-value k-point. The search then went on from its low forms and hops in 240 sites with the Γ point. In all it took 96 relaxations and 54 bands in r²SCAN. r²SCAN's barrier is from single points on the deciding structures, at 520 eV with one mean-value k-point. Those runs were made earlier, and aren't among the times below.", "known_error": "It missed 5 measured barriers in oxides by 0.42 eV on average (at worst 1.16 too low).", "barrier_eV": 0.53}, {"method": "HSE06", "program": "dft", "how": "r²SCAN's value, plus the change from r²SCAN to HSE06 in self-consistent single points, in 96 sites at 520 eV with one mean-value k-point.", "known_error": "It missed 5 measured barriers in oxides by 0.44 eV on average (at worst 1.17 too low).", "barrier_eV": 0.53}, {"method": "RPA+ on r²SCAN's orbitals", "program": "dft", "how": "r²SCAN's value, plus the change from r²SCAN to exact exchange with random-phase correlation and a local short-range correction, evaluated once on r²SCAN's orbitals. That is for the whole cell of 96 sites at 500 eV, without the cores' correlation, at the one k-point (½, ½, 0).", "known_error": "It missed 5 measured barriers in oxides by 0.47 eV on average (at worst 1.16 too low). Another k-point moved its change by up to 0.24 eV in a test with a small gap, and by 0.03 or less in four others.", "barrier_eV": 0.57, "each_run_with_its_scf": ["82.8 minutes on 60 vCPUs, with 38 GiB", "63.0 minutes on 60 vCPUs, with 38 GiB"]}, {"method": "RPA+ on HSE06's orbitals", "program": "dft", "how": "HSE06's value, plus the change from HSE06 to exact exchange with random-phase correlation and a local short-range correction, evaluated once on HSE06's orbitals. That is for the whole cell of 96 sites at 500 eV, without the cores' correlation, at the one k-point (½, ½, 0).", "known_error": "It missed 5 measured barriers in oxides by 0.47 eV on average (at worst 1.16 too low). Other k-points moved its change by up to 0.05 eV in five hops in Si and Ge.", "barrier_eV": 0.57, "each_run_with_its_scf": ["38.8 minutes on 60 vCPUs, with 60 GiB", "37.9 minutes on 60 vCPUs, with 60 GiB"]}, {"method": "CCSD(T) embedded in RPA+", "program": "dft", "how": "The value in RPA+ on HSE06's orbitals, plus the change when coupled cluster with singles, doubles and perturbative triples replaces it for 32 electrons on and around 1 H and 4 O, in the same cell and at the same k-point. It keeps about 8 to 11 virtual natural orbitals for each occupied one, with an MP2 correction for more. The rest of the crystal stays in RPA+.", "known_error": "It missed 5 measured barriers in oxides by 0.46 eV on average (at worst 1.13 too low). A larger region or more virtual orbitals moved it by up to 0.03 eV in five simple closed-shell hops.", "barrier_eV": 0.57, "each_run_with_its_scf_and_rpa": ["107.4 minutes on 60 vCPUs, with 61 GiB", "67.3 minutes on 60 vCPUs, with 60 GiB"]}], "warnings_in_those_runs": {"correlation_precision": "With these settings, the correlated method runs partly below double precision."}, "structures": {"about": "r²SCAN's places in the smaller cell, in Å, of the atoms near the change, at the minimum and then at the saddle, where like atoms are paired by nearness. The saddle needn't lie beside the minimum, so the arrows needn't show a single hop, and an atom's periodic image may be nearer to the guest than the place that is shown. A star marks CCSD(T)'s region.", "unit_cell_ang": [[5.114, 0.0, 0.0], [0.0, 5.182, 0.0], [-0.871, 0.0, 5.223]], "supercell_ang": [[-1.741, 0.0, 10.446], [9.357, 0.0, 5.223], [-0.871, 10.363, 5.223]], "atoms": ["H* 0.00 0.00 0.00 → 0.46 -1.29 -0.60", "O* 0.37 0.76 -0.48 → 0.46 0.91 -0.63", "O* 0.98 -1.63 0.35 → 0.91 -1.64 0.20", "O* -1.36 -1.27 -1.33 → -1.35 -1.31 -1.32", "O* 1.44 -0.79 -2.25 → 1.41 -0.81 -2.24", "Hf -0.74 -2.77 0.08 → -0.89 -2.87 0.10", "Hf 2.32 -0.21 -0.36 → 2.28 -0.05 -0.39", "O -1.80 -1.18 1.27 → -1.82 -1.23 1.28", "Hf -0.32 0.23 -2.59 → -0.30 0.29 -2.56", "Hf -0.81 2.51 0.12 → -0.73 2.42 0.08", "O -0.03 1.79 1.99 → 0.00 1.78 1.98", "O -1.82 1.40 -1.54 → -1.86 1.37 -1.56", "O -2.33 1.32 1.06 → -2.30 1.29 1.05", "O 0.44 -4.26 -0.63 → 0.40 -4.27 -0.63", "Hf -1.19 0.28 2.72 → -1.17 0.26 2.69", "Hf -2.96 -0.16 -0.36 → -2.95 -0.17 -0.35", "O 0.55 -0.80 2.96 → 0.55 -0.83 2.93", "O 2.82 1.29 1.05 → 2.83 1.34 1.05"]}, "run_times": ["r²SCAN single point, in the DFT code, 2 runs (97 atoms): 16 to 20 s each on 16 vCPUs (AMD EPYC).", "HSE06 single point, in the DFT code, 2 runs (97 atoms): 91 to 102 s each on 16 vCPUs (AMD EPYC).", "RPA+ single point on r²SCAN's orbitals, in the DFT code, 2 runs (97 atoms): 3,785 to 4,973 s each on 60 vCPUs (Intel Xeon).", "RPA+ single point on HSE06's orbitals, in the DFT code, 2 runs (97 atoms): 2,274 to 2,326 s each on 60 vCPUs (AMD EPYC).", "CCSD(T) within RPA+ single point on HSE06's orbitals, in the DFT code, 2 runs (97 atoms): 4,040 to 6,443 s each on 60 vCPUs (AMD EPYC, Intel Xeon)."]}